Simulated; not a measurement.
{"formula": "BiHgN", "space_group": "C2/m", "property": "orbital make-up of the electronic states", "method": {"name": "r²SCAN+rVV10, with Löwdin's projections of the states", "program": "our DFT code", "known_error": "In our tests on 61 crystals, our DFT code and VASP agreed within 0.05 eV on a centre and 1 point on a share nine times in ten, but another choice of orbitals often changes a share by 10 to 60% of itself, and typically moves a centre by 0.1 eV, or by 0.3 for an early metal's d and 0.7 for a metal's p."}, "notes": ["Our DFT code projects the states on free atoms' orbitals, made orthogonal by Löwdin's method, and our own script averages over energy, so counts and shares are approximate.", "A shell's centre is the mean energy of the middle 80% of its filled states, over all its element's atoms, and its marks are the means around their 10% and 90% points. Its count includes its share of the bonds, so a formally empty shell has one too.", "What a shell has below the lowest energy that is counted, as in the 2s bands of N, O and F, is left out, so its count can be short.", "Energies are from the Fermi level, and states are counted down to −12 eV, or −17 for Bi 6s and Hg 5d. A shell may have gaps between its marks, so its centre is a mean and needn't be a level. Weight in a distant band can pull a mark far out, and the centre too.", "Densities of states are of both spins, and are converged to about 5%, except beside narrow peaks and in dips. Those at the Fermi level are averaged over about 0.1 eV, so beside a steep edge they take in its tail.", "The rest of the states lies in shells that aren't named, such as most elements' outer s, or in no orbital, as between the atoms. Most metals' empty p shells aren't projected on, so their neighbours' counts and shares take in part of that weight.", "These states are calculated without spin–orbit coupling, which would split Bi 6p and Hg 5d."], "caution": "The crystal's structure or ground state is in some doubt; see the notes after the results.", "values": {"filled_shells": {"Bi 6s": {"electrons_per_atom": 1.9, "centre_eV": -11.21, "lower_mark_eV": -12.4, "upper_mark_eV": -6.6}, "Bi 6p": {"electrons_per_atom": 3.6, "centre_eV": -2.57, "lower_mark_eV": -6.3, "upper_mark_eV": -0.8}, "Hg 5d": {"electrons_per_atom": 9.9, "centre_eV": -7.45, "lower_mark_eV": -7.7, "upper_mark_eV": -7.1}, "N 2p": {"electrons_per_atom": 3.1, "centre_eV": -8.18, "lower_mark_eV": -9.9, "upper_mark_eV": -6.9}}, "states_at_the_fermi_level_per_eV_per_atom": 0.035, "mean_states_per_eV_per_atom_in_ranges_from_the_fermi_level": {"−1.5 to 0 eV": 0.21, "−0.3 to 0 eV": 0.13, "0 to 0.3 eV": 0.098, "0 to 1.5 eV": 0.4}, "shares_at_the_fermi_level_percent": {"Bi 6p": 72, "Hg 5d": 4, "N 2p": 2, "Bi 6s": 2, "the rest": 20}, "states_at_the_fermi_level_per_eV_per_atom_of_its_element": {"Bi 6s": 0.002, "Bi 6p": 0.076, "Hg 5d": 0.004, "N 2p": 0.003}}, "structure": {"cell": {"a": 8.692, "b": 5.027, "c": 8.967, "beta": 108.29}, "sites": [["Bi", "4i", 0.0618, 0, 0.1754], ["Hg", "4i", 0.2713, 0, 0.8219], ["N", "4i", 0.4382, 0, 0.5036]], "relaxed_in": "r²SCAN+rVV10", "starting_structure": "a calculated one from the Open Quantum Materials Database"}, "ground_state": {"method": "r²SCAN+rVV10", "program": "our DFT code", "energy_above_hull_meV_per_atom": 152, "magnetic_order": "none"}, "notes_on_the_results": {"notes": ["Within 1.5 eV of the Fermi level the density of states, per eV and atom and averaged over about 0.1 eV, is highest (1.17) at +1.45 eV. Within 1.5 eV of the Fermi level it is lowest (0.027) at +0.05 eV.", "The remaining notes are on the crystal's structure and ground state.", "The crystal's relaxation began in space group P-1 with 6 atoms in the primitive cell, and ended within 0.03 Å of the higher symmetry of space group C2/m.", "The ground state's bands, in r²SCAN+rVV10, touch or overlap only slightly, and that functional can close a real gap.", "Spin–orbit coupling takes the ground state's density of states at the Fermi level from 0.04 to 0.13 per eV per atom."]}, "run_times": {"this_property": ["Our DFT code, r²SCAN+rVV10 single point with density of states (6 atoms, 196 k-points, 1,800-point k-mesh for the density of states): 35 s on 16 vCPUs (AMD EPYC)."]}}